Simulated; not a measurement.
{"formula": "Sn2Sb2Se5", "space_group": "P-3m1", "property": "orbital make-up of the electronic states", "method": {"name": "r²SCAN+rVV10, with Löwdin's projections of the states", "program": "our DFT code", "known_error": "In our tests on 61 crystals, our DFT code and VASP agreed within 0.05 eV on a centre and 1 point on a share nine times in ten, but another choice of orbitals often changes a share by 10 to 60% of itself, and typically moves a centre by 0.1 eV, or by 0.3 for an early metal's d and 0.7 for a metal's p."}, "notes": ["Our DFT code projects the states on free atoms' orbitals, made orthogonal by Löwdin's method, and our own script averages over energy, so counts and shares are approximate.", "A shell's centre is the mean energy of the middle 80% of its filled states, over all its element's atoms, and its marks are the means around their 10% and 90% points. Its count includes its share of the bonds, so a formally empty shell has one too.", "Energies are from the valence-band top, and states are counted down to −17 eV. A shell may have gaps between its marks, so its centre is a mean and needn't be a level. Weight in a distant band can pull a mark far out, and the centre too.", "The shares of the highest filled and the lowest empty state are means over any states that are degenerate with them. Those within 0.3 eV can differ, since a flatter band nearby can outweigh that state.", "The rest of the states lies in shells that aren't named, such as most elements' outer s, or in no orbital, as between the atoms.", "These states are calculated without spin–orbit coupling, which would split Sb 5p, Se 4p and Sn 5p, and could mix or swap the make-up of the band edges.", "The remaining notes are on the crystal's structure and ground state.", "The ground state's two gaps alone don't show whether spin–orbit coupling has inverted the bands."], "caution": "The crystal's structure or ground state is in some doubt; see the notes after the results.", "values": {"filled_shells": {"Sn 5s": {"electrons_per_atom": 1.9, "centre_eV": -6.02, "lower_mark_eV": -9.1, "upper_mark_eV": -0.7}, "Sn 5p": {"electrons_per_atom": 1.8, "centre_eV": null, "lower_mark_eV": null, "upper_mark_eV": -1.5}, "Sb 5s": {"electrons_per_atom": 1.9, "centre_eV": -8.83, "lower_mark_eV": -12.6, "upper_mark_eV": -1.6}, "Sb 5p": {"electrons_per_atom": 2.5, "centre_eV": null, "lower_mark_eV": null, "upper_mark_eV": -2.1}, "Se 4p": {"electrons_per_atom": 4.5, "centre_eV": -3.25, "lower_mark_eV": -6.5, "upper_mark_eV": -1.1}}, "shares_within_0.3_eV_of_the_valence_band_top_percent": {"Se 4p": 56, "Sn 5s": 19, "Sb 5p": 8, "Sb 5s": 6, "Sn 5p": 5, "the rest": 5}, "shares_within_0.3_eV_of_the_conduction_band_bottom_percent": {"Sb 5p": 40, "Sn 5p": 26, "Se 4p": 13, "Sn 5s": 1, "Sb 5s": 1, "the rest": 19}, "shares_of_the_highest_filled_state_percent": {"Se 4p": 64, "Sn 5s": 19, "Sb 5s": 9, "Sb 5p": 2, "Sn 5p": 2, "the rest": 5}, "shares_of_the_lowest_empty_state_percent": {"Sb 5p": 35, "Sn 5p": 34, "Se 4p": 6, "Sn 5s": 1, "the rest": 24}}, "structure": {"cell": {"a": 4.113, "c": 16.597}, "sites": [["Sn", "2d", "1/3", "2/3", 0.1087], ["Sb", "2c", 0, 0, 0.3274], ["Se", "1a", 0, 0, 0], ["Se", "2d", "1/3", "2/3", 0.4166], ["Se", "2d", "1/3", "2/3", 0.7857]], "relaxed_in": "r²SCAN+rVV10", "starting_structure": "a calculated one, made by putting other elements into a structure from the Materials Project or the Crystallography Open Database and relaxing it with the learned potential PET-OMat"}, "ground_state": {"method": "r²SCAN+rVV10", "program": "our DFT code", "energy_above_hull_meV_per_atom": 30, "magnetic_order": "none"}, "notes_on_the_results": {"notes": ["Part of Sn 5p lies far down, among the s bands, which pull its lower mark down to −13.2 eV, and can pull its centre too, which comes out at −4.59 eV, so neither is given as a value.", "Part of Sb 5p lies far down, among the s bands, which pull its lower mark down to −11.1 eV, and can pull its centre too, which comes out at −4.54 eV, so neither is given as a value.", "The remaining notes are on the crystal's structure and ground state.", "In r²SCAN+rVV10, a gap as narrow as this crystal's is often half the real one, or less."]}, "run_times": {"this_property": ["Our DFT code, r²SCAN+rVV10 single point with density of states (9 atoms, 192 k-points, 1,024-point k-mesh for the density of states): 16 s on 16 vCPUs (AMD EPYC)."]}}